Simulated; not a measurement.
{"formula": "Ba2BiTaO6", "space_group": "C2/m", "property": "vacancy", "of": {"defect": "Bi vacancy", "charge": 0}, "method": {"name": "r²SCAN supercell, relaxed in a fixed cell", "program": "dft", "known_error": "In 25 pure metals the vacancy's energy was 0.3 eV from the measured one on average and up to 1.1 eV off, and five vacancies other than O's in compounds with a gap were 0.2 to 1.1 eV too low; no alloy or metallic compound was checked, and of magnetic compounds only two oxides, whose O vacancies were 0.3 and 0.9 eV too high."}, "notes": ["It is in a supercell of 60 atoms that repeats every 10.5 Å.", "In the compound the chemical potential of Bi is at most its element's, and wherever it is lower, the vacancy costs less by as much.", "Only the neutral defect was calculated, though in a crystal with a gap a charged one may cost less.", "The values leave out spin–orbit coupling.", "The remaining notes are on the crystal's structure and ground state.", "With spin–orbit coupling a gap in r²SCAN is usually too narrow, so it needn't be nearer the real one than the gap without."], "caution": "Some of these results are doubtful; see the notes after them.", "values": {"formation_energy_with_its_atom_put_in_its_element_eV": 3.2, "the_same_with_no_atom_moved_eV": 5.66, "element_as": "rhombohedral Bi (space group R-3m)", "change_of_net_moment_muB": null}, "structure": {"cell": {"a": 10.462, "b": 6.046, "c": 6.11, "beta": 125.29}, "sites": [["Ba", "4i", 0.2488, 0, 0.7442], ["Bi", "2a", 0, 0, 0], ["Ta", "2d", 0, 0.5, 0.5], ["O", "4i", 0.2712, 0, 0.2073], ["O", "8j", 0.0347, 0.2678, 0.3073]], "relaxed_in": "r²SCAN", "starting_structure": "a calculated one from the Materials Project"}, "ground_state": {"method": "r²SCAN", "program": "dft", "energy_above_hull_meV_per_atom": 10, "magnetic_order": "none"}, "notes_on_the_results": {"notes": ["In the unrelaxed cell, electrons or holes crowd the bands, for which our own rough estimate has taken 1.75 eV off. Without such corrections, relaxing gains 3.97 eV.", "Relaxing moves the nearest atoms: 6 O by 0.11 Å outwards.", "It has no moment in this cell, where both spins share an odd number of electrons equally, though a lone vacancy would have at least one unpaired. The crystal's gap in r²SCAN is 2.84 eV, and the vacancy leaves 2.0 empty states in it, about 1.1 eV above the valence band, and 1.0 holes in the valence band or near it. Electrons or holes crowd the band of so small a cell, and an estimate of that, 0.29 eV, has been taken off the energy. Even so, the vacancy's energy can lie 0.5 eV from a lone one's.", "Many real oxides, nitrides and halides trap a hole on one or two anions beside a cation's vacancy, and a functional without exact exchange tends to spread it. So such a vacancy's empty levels may lie much deeper in the gap, and nothing here shows that it is a shallow acceptor.", "One Ba lies 7.1 Å away, about as far as the supercell reaches, yet its bond to one O, which is 4.4 Å from the defect, goes from 3.23 to 3.06 Å. So the distortion may be that of the defect and its copies together, and a lone one's may differ. A learned potential (PET-OMat) gave DFT its first guess, and found no other low minimum by pushing the atoms around this vacancy. From the undistorted crystal, DFT reached the same energy. Six further starting structures for DFT had a new bond between two of the vacancy's anions, or one anion moved into the empty site. Those gave no clearly lower form. Also relaxed: the same site from a starting structure with bonded anions, 1.42 eV higher (its largest move is O's 1.85 Å and its shortest new contact is O–O at 1.33 Å); the same site from a starting structure with an anion in the empty site, 1.59 eV higher (its largest move is O's 2.01 Å and its shortest new contact is O–O at 1.44 Å); the same site from a starting structure with bonded anions, 1.67 eV higher (its largest move is O's 2.03 Å and its shortest new contact is O–O at 1.44 Å); the same site from a starting structure with bonded anions, 2.10 eV higher; the same site from a starting structure with bonded anions, 2.15 eV higher.", "The remaining notes are on the crystal's structure and ground state.", "Without spin–orbit coupling, a wide gap in r²SCAN of an oxide of Bi is typically within about 10% of the measured edge of absorption."]}, "run_times": {"this_property": ["The learned potential PET-OMat, relaxations of a supercell with a vacancy (59 atoms, 1 defect position): 51 s on 16 vCPUs (AMD EPYC).", "r²SCAN relaxation in a fixed cell, 15 runs (6 k-points): from 15 s (60 atoms, 7 steps) to 3.9 min (59 atoms, spin-polarised, 24 steps) on 16 vCPUs (AMD EPYC), summing to 19 min.", "r²SCAN single point, 17 runs (59 atoms): from 17 s to 47 s (both of those: 6 k-points, spin-polarised) on 16 vCPUs, summing to 7.6 min.", "r²SCAN single point, 3 runs: from 8 s (10 atoms, 36 k-points) to 31 s (59 atoms, 6 k-points) on 4 vCPUs (AMD EPYC), summing to 53 s.", "Together these used 7.3 vCPU-hours.", "Its runs, timed or not, include those on the perfect crystal, but not any shared ones behind its element's energy."]}}